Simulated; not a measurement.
{"formula": "La2Pd3Sb", "space_group": "P6_3/mmc", "property": "orbital make-up of the electronic states", "method": {"name": "r²SCAN, with Löwdin's projections of the states", "program": "our DFT code", "known_error": "In our tests on 61 crystals, our DFT code and VASP agreed within 0.05 eV on a centre and 1 point on a share nine times in ten, but another choice of orbitals often changes a share by 10 to 60% of itself, and typically moves a centre by 0.1 eV, or by 0.3 for an early metal's d and 0.7 for a metal's p."}, "notes": ["Our DFT code projects the states on free atoms' orbitals, made orthogonal by Löwdin's method, and our own script averages over energy, so counts and shares are approximate.", "A shell's centre is the mean energy of the middle 80% of its filled states, over all its element's atoms, and its marks are the means around their 10% and 90% points. Its count includes its share of the bonds, so a formally empty shell has one too.", "Energies are from the Fermi level, and states are counted down to −12 eV, or −17 for La 5d, Sb 5s and Sb 5p. A shell may have gaps between its marks, so its centre is a mean and needn't be a level. Weight in a distant band can pull a mark far out, and the centre too.", "Densities of states are of both spins, and are converged to about 5%, except beside narrow peaks and in dips. Those at the Fermi level are averaged over about 0.1 eV, so beside a steep edge they take in its tail.", "The rest of the states lies in shells that aren't named, such as most elements' outer s, or in no orbital, as between the atoms. Most metals' empty p shells aren't projected on, so their neighbours' counts and shares take in part of that weight.", "The d shell of La is wide enough to take in part of the neighbours' states, so its weight in the filled states and at the Fermi level can be too high.", "The f shell of La is empty in the free atom, so its count is mixed in from other states, and its weight in the filled states and at the Fermi level depends much on the projection.", "These states are calculated without spin–orbit coupling, which would split Sb 5p."], "structure": {"cell": {"a": 4.578, "c": 15.978}, "sites": [["La", "4e", 0, 0, 0.1187], ["Pd", "2c", "1/3", "2/3", 0.25], ["Pd", "4f", "1/3", "2/3", 0.5002], ["Sb", "2d", "1/3", "2/3", 0.75]], "relaxed_in": "r²SCAN", "starting_structure": "a calculated one from the Alexandria database"}, "values": {"filled_shells": {"La 5d": {"electrons_per_atom": 1.9, "centre_eV": -2.56, "lower_mark_eV": -5.4, "upper_mark_eV": -0.7}, "La 4f": {"electrons_per_atom": 0.2, "centre_eV": -1.97, "lower_mark_eV": -4.0, "upper_mark_eV": -0.5}, "Pd 4d": {"electrons_per_atom": 9.3, "centre_eV": -2.93, "lower_mark_eV": -4.1, "upper_mark_eV": -1.5}, "Sb 5s": {"electrons_per_atom": 1.5, "centre_eV": -9.82, "lower_mark_eV": -10.1, "upper_mark_eV": -6.4}, "Sb 5p": {"electrons_per_atom": 3.7, "centre_eV": -2.85, "lower_mark_eV": -4.8, "upper_mark_eV": -0.8}}, "states_at_the_fermi_level_per_eV_per_atom": 0.25, "mean_states_per_eV_per_atom_in_ranges_from_the_fermi_level": {"−1.5 to 0 eV": 0.65, "−0.3 to 0 eV": 0.35, "0 to 0.3 eV": 0.21, "0 to 1.5 eV": 0.77}, "shares_at_the_fermi_level_percent": {"Pd 4d": 37, "La 5d": 35, "Sb 5p": 9, "La 4f": 4, "the rest": 15}, "states_at_the_fermi_level_per_eV_per_atom_of_its_element": {"La 5d": 0.26, "La 4f": 0.033, "Pd 4d": 0.19, "Sb 5s": 0.005, "Sb 5p": 0.13}}, "ground_state": {"method": "r²SCAN", "program": "our DFT code", "energy_above_hull_meV_per_atom": 67, "magnetic_order": "none"}, "notes_on_the_results": {"notes": ["Within 1.5 eV of the Fermi level the density of states, per eV and atom and averaged over about 0.1 eV, is highest (1.44) at the lower end of that range. Within 1.5 eV of the Fermi level it is lowest (0.20) at −0.65 eV."]}, "run_times": {"this_property": ["Our DFT code, r²SCAN single point with density of states (12 atoms, 243 k-points, 1,445-point k-mesh for the density of states): 22 s on 16 vCPUs (AMD EPYC)."]}}